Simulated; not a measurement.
{"material": "Bi on GaSb(110)", "family": "semiconductors under one contact", "design": {"semiconductor": "GaSb", "face": "(110)", "contact": "Bi"}, "name": "Bi on GaSb(110)", "semiconductor": "GaSb", "semiconductor_face": "(110)", "contact": "Bi", "contact_structure": "arsenic type", "contact_space_group": "R-3m", "spin": "none, so any magnetic order is left out", "terminating_element": null, "segregated_element": null, "method": "Periodic cells of alternating semiconductor and contact, each with two interfaces and its own orientation of the contact, which takes the strain. The learned potential PET-MAD chose each cell's endings and arrangement. Our DFT code then relaxed all but the semiconductor's middle in r²SCAN (PAW, 480 eV). A barrier joins r²SCAN's Fermi level to the bulk's HSE06 band edges through the electrostatic potential in that middle, with spin–orbit coupling in the valence edge. It and the interface energy are means of the cell's two interfaces. The interface energy is against the bulk semiconductor and the strained contact, whose strain energy is the learned potential's, at the chemical potentials given, which are in the middle of any range that is left free, and against the pure element for any added atoms. That with no reservoir has each cell at the potentials that favour it least, of those that the two crystals allow. A relaxation has settled once its forces are under 0.12 eV/Å and the next step promises under 0.03 eV, or once they are under 0.35 eV/Å and two steps have gained under 0.03 eV.", "check_against_measurements": {"summary": "The calculated electron barriers were compared with 84 published values, for cleanly laid metals and a few silicides on 16 semiconductors, and their difference between two semiconductors under one contact was 0.42 eV off (root mean square), or 0.38 eV without two partly finished cases. Diamond, SiC, GaN and ZnO were then set aside, as their barriers had been 0.6 to 1.2 eV off in separate checks of changing the contact, and on the other eleven it was 0.30 eV off, against 0.58 eV for predicting none, with barriers that were 0.16 eV too low on average, and nearly 0.4 eV on ZnS, ZnTe and CdTe. The difference between two contacts on one III–V crystal was worse than predicting none, and so was that between two nitrides or other such compounds on Si or Ge. On Ge, counting a later comparison, six of the seven contacts that were calculated under 0.35 eV measure 0.49 to 0.60. The ordered alloys, InAs, GaSb, AlSb, AlP, BP, BAs, BeTe, CdSe, the polar faces of CdS, compound contacts on any of these but Si and Ge, hole barriers, interface energies and the effect of changing the face are unchecked.", "properties": {"electron barrier": {"bar": "missed, with an error in a change of 0.42 eV, against a bar of 0.40 and 1.50 for predicting no change, once two partly finished cases are counted", "least_change_taken_as_resolved": "0.45 eV"}}, "failed": {"a barrier's change between two contacts on one III–V crystal": "an error in a change of 0.22 eV, against a bar of 0.40 and 0.17 for predicting no change", "a barrier's change between two nitrides or other such compounds on Si or Ge": "an error in a change of 0.36 eV, against a bar of 0.40 and 0.26 for predicting no change"}}, "notes": ["every interface is clean and at 0 K; the search lets the outer 3 to 4 Å of each crystal mix, which for a reactive metal can take up most or all of the contact, as that may be only 11 Å thick", "the search is short and can miss the lowest arrangement, and the barriers have no image lowering or band bending", "the k-mesh is shifted to leave out the zone's centre, so states at a band's very edge aren't sampled; a negative barrier means that the Fermi level lies in the band, and its size is rough", "VASP supplied the band edges' small steps from the k-mesh to the true extrema, and the spin–orbit shift"], "caution": "Some of these results are doubtful; see the notes after them.", "electron_barrier_eV": 0.49, "hole_barrier_eV": 0.05, "hse06_band_gap_eV": 0.54, "interface_energy_J_per_m2": 0.6, "interface_energy_with_no_reservoir_J_per_m2": 0.61, "values_are": "means over the cells", "cells_without_a_result": 0, "barrier_standard_error_eV": 0.08, "barrier_standard_error_is": "from the 0.14 eV by which such a contact's cells usually scatter", "chemical_potentials_against_the_elements_eV": {"Ga": -0.23, "Sb": -0.23, "Bi": 0.0}, "cells": [{"contact_face": "(11-23)", "contact_strains_percent": [2.9, -7.0], "area_angstrom2": 106.4, "formula": "Bi42Ga52Sb52", "electron_barrier_eV": 0.52, "hole_barrier_eV": 0.01, "interface_energy_J_per_m2": 0.59, "k_mesh": [4, 2, 1], "largest_force_eV_per_angstrom": 0.071, "relaxation_settled": true, "thickest_mixed_layer_angstrom": 0.0, "contact_atoms": 42, "contact_atoms_over_3.6_angstrom_from_the_semiconductors": 31, "structure_from_the_learned_potential": {"lattice_angstrom": [[4.336, 6.132, 0.0], [-13.008, 6.132, 0.0], [-2.462, -1.396, 43.561]], "species": ["Bi", "Bi", "Bi", "Bi", "Bi", "Bi", "Bi", "Bi", "Bi", "Bi", "Bi", "Bi", "Sb", "Sb", "Sb", "Ga", "Sb", "Ga", "Ga", "Ga", "Ga", "Ga", "Sb", "Ga", "Sb", "Ga", "Sb", "Sb", "Sb", "Ga", "Sb", "Sb", "Sb", "Ga", "Ga", "Ga", "Ga", "Ga", "Sb", "Ga", "Sb", "Ga", "Sb", "Sb", "Sb", "Sb", "Sb", "Sb", "Ga", "Ga", "Ga", "Ga", "Sb", "Sb", "Sb", "Sb", "Ga", "Ga", "Ga", "Ga", "Sb", "Sb", "Sb", "Sb", "Ga", "Ga", "Ga", "Ga", "Sb", "Sb", "Sb", "Sb", "Ga", "Ga", "Ga", "Ga", "Sb", "Sb", "Sb", "Sb", "Ga", "Ga", "Ga", "Ga", "Sb", "Sb", "Sb", "Sb", "Ga", "Ga", "Ga", "Ga", "Ga", "Sb", "Ga", "Ga", "Sb", "Sb", "Sb", "Ga", "Sb", "Sb", "Ga", "Sb", "Ga", "Ga", "Ga", "Sb", "Ga", "Sb", "Ga", "Ga", "Sb", "Ga", "Sb", "Sb", "Bi", "Bi", "Bi", "Bi", "Bi", "Bi", "Bi", "Bi", "Bi", "Bi", "Bi", "Bi", "Bi", "Bi", "Bi", "Bi", "Bi", "Bi", "Bi", "Bi", "Bi", "Bi", "Bi", "Bi", "Bi", "Bi", "Bi", "Bi", "Bi", "Bi"], "cartesian_positions_angstrom": [[0.665, 5.123, -19.524], [-6.495, 2.914, -19.23], [-9.946, 7.658, -18.674], [-9.587, 10.684, -18.39], [-3.634, 1.98, -18.609], [-7.117, 6.523, -18.053], [-3.83, 5.268, -16.935], [-6.093, 9.099, -16.804], [-1.189, 1.476, -16.289], [-0.842, 4.48, -16.877], [-3.243, 8.208, -16.463], [-11.155, 7.085, -15.899], [-8.722, 10.867, -14.235], [-4.231, 4.354, -14.146], [-8.686, 5.011, -14.256], [-10.774, 9.171, -14.099], [0.045, 4.566, -13.988], [-6.696, 3.286, -14.028], [-6.455, 9.494, -14.058], [-1.972, 2.854, -13.963], [-8.648, 12.159, -11.934], [-4.34, 6.11, -12.053], [-2.208, 7.697, -11.992], [-0.018, 6.203, -11.919], [-6.469, 7.718, -12.042], [-8.665, 6.208, -11.934], [-10.869, 7.675, -11.872], [-2.124, 1.447, -11.783], [-4.346, 4.605, -9.82], [-2.188, 9.201, -9.783], [-8.641, 10.683, -9.741], [-0.016, 4.621, -9.758], [-8.654, 4.641, -9.779], [-6.447, 9.177, -9.809], [2.158, 3.074, -9.733], [-2.172, 3.08, -9.716], [-4.337, 6.12, -7.614], [-8.662, 12.25, -7.599], [-2.175, 7.673, -7.602], [-0.008, 6.142, -7.584], [-6.488, 7.671, -7.606], [-8.661, 6.137, -7.592], [-10.841, 7.664, -7.575], [-2.165, 1.527, -7.569], [-8.672, 4.599, -5.42], [-4.336, 4.599, -5.42], [-8.672, 10.731, -5.42], [0.0, 4.599, -5.42], [-6.504, 9.198, -5.42], [-6.504, 3.066, -5.42], [-10.84, 9.198, -5.42], [-2.168, 3.066, -5.42], [-6.504, 7.665, -3.252], [-2.168, 7.665, -3.252], [-10.84, 7.665, -3.252], [-2.168, 1.533, -3.252], [-8.672, 6.132, -3.252], [-4.336, 6.132, -3.252], [0.0, 0.0, -3.252], [0.0, 6.132, -3.252], [-8.672, 4.599, -1.084], [-4.336, 4.599, -1.084], [-8.672, 10.731, -1.084], [0.0, 4.599, -1.084], [-6.504, 9.198, -1.084], [-6.504, 3.066, -1.084], [-10.84, 9.198, -1.084], [-2.168, 3.066, -1.084], [-6.504, 7.665, 1.084], [-2.168, 7.665, 1.084], [-10.84, 7.665, 1.084], [-2.168, 1.533, 1.084], [-8.672, 6.132, 1.084], [-4.336, 6.132, 1.084], [-13.008, 6.132, 1.084], [0.0, 6.132, 1.084], [-8.672, 4.599, 3.252], [-4.336, 4.599, 3.252], [-8.672, 10.731, 3.252], [0.0, 4.599, 3.252], [-6.504, 9.198, 3.252], [-6.504, 3.066, 3.252], [2.168, 3.066, 3.252], [-2.168, 3.066, 3.252], [-6.504, 7.665, 5.42], [-2.168, 7.665, 5.42], [-10.84, 7.665, 5.42], [-2.168, 1.533, 5.42], [-8.672, 6.132, 5.42], [-4.336, 6.132, 5.42], [-13.008, 6.132, 5.42], [0.0, 6.132, 5.42], [2.15, 3.076, 7.576], [-4.321, 4.573, 7.556], [-6.522, 9.232, 7.566], [-2.164, 9.194, 7.581], [-8.667, 4.6, 7.587], [-0.006, 4.623, 7.639], [-8.7, 10.752, 7.607], [-2.151, 3.031, 7.644], [-10.846, 7.611, 9.688], [-2.192, 7.687, 9.746], [-4.356, 6.157, 9.664], [-6.525, 7.669, 9.687], [-8.674, 6.084, 9.798], [0.002, 6.19, 9.833], [-8.685, 12.189, 9.862], [-2.154, 1.571, 9.906], [2.177, 2.95, 11.894], [-8.675, 4.802, 12.099], [-2.266, 9.291, 11.865], [-2.274, 3.263, 12.032], [-4.46, 4.777, 11.884], [-6.307, 9.194, 11.846], [0.052, 4.559, 12.003], [-8.602, 10.633, 12.08], [-11.66, 6.946, 13.674], [-5.394, 7.12, 13.786], [-2.37, 7.732, 14.156], [-2.907, 2.111, 14.494], [-9.886, 5.518, 15.745], [0.322, 5.103, 14.953], [-6.679, 4.399, 15.355], [-8.61, 8.281, 14.913], [-0.242, 2.129, 15.891], [-9.772, 10.988, 15.912], [-3.753, 4.342, 16.392], [-6.169, 8.238, 16.801], [-3.147, 9.486, 18.285], [-10.212, 7.366, 18.206], [-0.641, 5.843, 18.101], [-4.519, 2.687, 18.869], [-7.408, 6.408, 18.986], [2.121, 4.651, 18.762], [-7.138, 9.477, 20.443], [-1.215, 1.205, 19.959], [-4.435, 5.846, 20.474], [-4.263, 8.89, 21.2], [-11.425, 6.428, 20.836], [-1.543, 4.967, 20.946], [2.035, 3.491, 22.356], [-0.706, 7.623, 22.231], [-8.46, 5.932, 22.737], [-8.152, 8.986, 23.289], [2.156, 6.633, 22.752], [-5.555, 4.98, 23.173]]}, "structure_relaxed_in_r2scan": {"lattice_angstrom": [[4.336, 6.132, 0.0], [-13.008, 6.132, 0.0], [-2.336, -1.647, 43.524]], "species": ["Bi", "Bi", "Bi", "Bi", "Bi", "Bi", "Bi", "Bi", "Bi", "Bi", "Bi", "Bi", "Sb", "Sb", "Sb", "Ga", "Sb", "Ga", "Ga", "Ga", "Ga", "Ga", "Sb", "Ga", "Sb", "Ga", "Sb", "Sb", "Sb", "Ga", "Sb", "Sb", "Sb", "Ga", "Ga", "Ga", "Ga", "Ga", "Sb", "Ga", "Sb", "Ga", "Sb", "Sb", "Sb", "Sb", "Sb", "Sb", "Ga", "Ga", "Ga", "Ga", "Sb", "Sb", "Sb", "Sb", "Ga", "Ga", "Ga", "Ga", "Sb", "Sb", "Sb", "Sb", "Ga", "Ga", "Ga", "Ga", "Sb", "Sb", "Sb", "Sb", "Ga", "Ga", "Ga", "Ga", "Sb", "Sb", "Sb", "Sb", "Ga", "Ga", "Ga", "Ga", "Sb", "Sb", "Sb", "Sb", "Ga", "Ga", "Ga", "Ga", "Ga", "Sb", "Ga", "Ga", "Sb", "Sb", "Sb", "Ga", "Sb", "Sb", "Ga", "Sb", "Ga", "Ga", "Ga", "Sb", "Ga", "Sb", "Ga", "Ga", "Sb", "Ga", "Sb", "Sb", "Bi", "Bi", "Bi", "Bi", "Bi", "Bi", "Bi", "Bi", "Bi", "Bi", "Bi", "Bi", "Bi", "Bi", "Bi", "Bi", "Bi", "Bi", "Bi", "Bi", "Bi", "Bi", "Bi", "Bi", "Bi", "Bi", "Bi", "Bi", "Bi", "Bi"], "cartesian_positions_angstrom": [[0.56, 5.174, -19.397], [-6.479, 2.988, -19.038], [-9.912, 7.677, -18.775], [-9.631, 10.712, -18.433], [-3.64, 2.02, -18.477], [-7.111, 6.563, -18.129], [-3.735, 5.232, -16.952], [-6.07, 9.116, -16.856], [-1.045, 0.825, -15.89], [-0.896, 4.108, -16.926], [-3.227, 8.164, -16.368], [-10.97, 7.036, -15.949], [-8.783, 10.823, -14.069], [-4.167, 4.307, -14.159], [-8.652, 5.058, -14.275], [-10.826, 9.132, -14.138], [0.035, 4.571, -14.097], [-6.662, 3.326, -13.989], [-6.408, 9.49, -14.147], [-1.905, 2.763, -13.949], [-8.668, 12.203, -11.828], [-4.353, 6.115, -12.084], [-2.22, 7.702, -11.983], [-0.043, 6.199, -11.944], [-6.489, 7.752, -12.063], [-8.675, 6.223, -11.924], [-10.883, 7.692, -11.884], [-2.15, 1.458, -11.714], [-4.364, 4.634, -9.83], [-2.19, 9.209, -9.775], [-8.647, 10.667, -9.705], [-0.024, 4.62, -9.78], [-8.656, 4.654, -9.78], [-6.44, 9.182, -9.805], [2.143, 3.075, -9.732], [-2.201, 3.112, -9.678], [-4.348, 6.127, -7.609], [-8.666, 12.254, -7.584], [-2.177, 7.676, -7.602], [-0.014, 6.138, -7.595], [-6.493, 7.679, -7.605], [-8.666, 6.141, -7.587], [-10.846, 7.667, -7.576], [-2.171, 1.53, -7.562], [-8.672, 4.599, -5.42], [-4.336, 4.599, -5.42], [-8.672, 10.731, -5.42], [0.0, 4.599, -5.42], [-6.504, 9.198, -5.42], [-6.504, 3.066, -5.42], [-10.84, 9.198, -5.42], [-2.168, 3.066, -5.42], [-6.504, 7.665, -3.252], [-2.168, 7.665, -3.252], [-10.84, 7.665, -3.252], [-2.168, 1.533, -3.252], [-8.672, 6.132, -3.252], [-4.336, 6.132, -3.252], [0.0, 0.0, -3.252], [0.0, 6.132, -3.252], [-8.672, 4.599, -1.084], [-4.336, 4.599, -1.084], [-8.672, 10.731, -1.084], [0.0, 4.599, -1.084], [-6.504, 9.198, -1.084], [-6.504, 3.066, -1.084], [-10.84, 9.198, -1.084], [-2.168, 3.066, -1.084], [-6.504, 7.665, 1.084], [-2.168, 7.665, 1.084], [-10.84, 7.665, 1.084], [-2.168, 1.533, 1.084], [-8.672, 6.132, 1.084], [-4.336, 6.132, 1.084], [-13.008, 6.132, 1.084], [0.0, 6.132, 1.084], [-8.672, 4.599, 3.252], [-4.336, 4.599, 3.252], [-8.672, 10.731, 3.252], [0.0, 4.599, 3.252], [-6.504, 9.198, 3.252], [-6.504, 3.066, 3.252], [2.168, 3.066, 3.252], [-2.168, 3.066, 3.252], [-6.504, 7.665, 5.42], [-2.168, 7.665, 5.42], [-10.84, 7.665, 5.42], [-2.168, 1.533, 5.42], [-8.672, 6.132, 5.42], [-4.336, 6.132, 5.42], [-13.008, 6.132, 5.42], [0.0, 6.132, 5.42], [2.149, 3.084, 7.574], [-4.314, 4.579, 7.548], [-6.525, 9.23, 7.563], [-2.148, 9.188, 7.579], [-8.66, 4.584, 7.58], [-0.005, 4.627, 7.653], [-8.696, 10.754, 7.601], [-2.15, 3.032, 7.645], [-10.822, 7.607, 9.683], [-2.18, 7.704, 9.762], [-4.344, 6.17, 9.639], [-6.54, 7.649, 9.679], [-8.68, 6.042, 9.791], [0.006, 6.192, 9.841], [-8.688, 12.22, 9.828], [-2.16, 1.58, 9.908], [2.178, 2.962, 11.879], [-8.659, 4.785, 12.125], [-2.224, 9.294, 11.9], [-2.273, 3.212, 12.095], [-4.418, 4.786, 11.849], [-6.301, 9.193, 11.818], [0.047, 4.53, 12.022], [-8.584, 10.645, 12.025], [-11.614, 6.896, 13.66], [-5.275, 7.077, 13.752], [-2.314, 7.815, 14.243], [-2.944, 2.021, 14.531], [-9.892, 5.544, 15.849], [0.25, 4.977, 14.973], [-6.688, 4.568, 15.308], [-8.602, 8.268, 14.9], [-0.245, 2.027, 15.865], [-9.829, 10.96, 15.843], [-3.737, 4.383, 16.317], [-6.172, 8.162, 16.79], [-3.168, 9.517, 18.341], [-10.242, 7.453, 18.246], [-0.782, 6.038, 18.07], [-4.528, 2.886, 18.904], [-7.474, 6.456, 19.027], [1.97, 4.716, 18.681], [-7.11, 9.469, 20.367], [-1.266, 1.189, 19.956], [-4.371, 5.898, 20.464], [-4.232, 9.012, 21.183], [-11.489, 6.437, 20.826], [-1.512, 4.95, 20.836], [2.028, 3.368, 22.251], [-0.719, 7.496, 22.33], [-8.339, 5.905, 22.681], [-8.134, 9.026, 23.193], [2.129, 6.541, 22.737], [-5.467, 4.934, 23.13]]}}, {"contact_face": "(11-23)", "contact_strains_percent": [2.9, -7.0], "area_angstrom2": 106.4, "formula": "Bi42Ga52Sb53", "electron_barrier_eV": 0.45, "hole_barrier_eV": 0.09, "interface_energy_J_per_m2": 0.61, "k_mesh": [4, 2, 1], "largest_force_eV_per_angstrom": 0.076, "relaxation_settled": true, "thickest_mixed_layer_angstrom": 0.6, "contact_atoms": 42, "contact_atoms_over_3.6_angstrom_from_the_semiconductors": 29, "structure_from_the_learned_potential": {"lattice_angstrom": [[-4.336, 6.132, 0.0], [-13.008, -6.132, 0.0], [2.179, 0.747, 43.614]], "species": ["Bi", "Bi", "Bi", "Bi", "Bi", "Bi", "Bi", "Bi", "Bi", "Bi", "Sb", "Bi", "Bi", "Sb", "Sb", "Sb", "Ga", "Ga", "Ga", "Sb", "Ga", "Ga", "Ga", "Sb", "Ga", "Sb", "Sb", "Sb", "Ga", "Sb", "Ga", "Sb", "Ga", "Sb", "Ga", "Sb", "Ga", "Sb", "Sb", "Sb", "Sb", "Ga", "Ga", "Ga", "Ga", "Sb", "Sb", "Sb", "Sb", "Ga", "Ga", "Ga", "Ga", "Sb", "Sb", "Sb", "Sb", "Ga", "Ga", "Ga", "Ga", "Sb", "Sb", "Sb", "Sb", "Ga", "Ga", "Ga", "Ga", "Sb", "Sb", "Sb", "Sb", "Ga", "Ga", "Ga", "Ga", "Sb", "Sb", "Sb", "Sb", "Ga", "Ga", "Ga", "Ga", "Sb", "Sb", "Sb", "Ga", "Sb", "Ga", "Ga", "Ga", "Ga", "Ga", "Ga", "Sb", "Sb", "Ga", "Sb", "Sb", "Sb", "Sb", "Sb", "Ga", "Sb", "Ga", "Ga", "Ga", "Ga", "Ga", "Ga", "Ga", "Sb", "Sb", "Sb", "Sb", "Bi", "Bi", "Bi", "Bi", "Bi", "Bi", "Bi", "Bi", "Bi", "Bi", "Bi", "Bi", "Bi", "Bi", "Bi", "Bi", "Bi", "Bi", "Bi", "Bi", "Bi", "Bi", "Bi", "Bi", "Bi", "Bi", "Bi", "Bi", "Bi", "Bi"], "cartesian_positions_angstrom": [[-16.961, -0.43, -17.06], [-10.276, -1.224, -17.074], [-2.596, -1.209, -15.794], [-12.713, -3.587, -16.204], [-10.279, 1.782, -16.586], [-13.208, 1.644, -15.79], [-2.567, 1.919, -14.825], [-6.649, -0.897, -15.544], [-5.824, 2.029, -15.017], [-3.096, 4.915, -14.231], [-13.179, -0.86, -14.254], [-9.007, 3.932, -13.707], [-9.2, -1.754, -14.158], [-2.19, 1.281, -11.953], [-10.831, 1.743, -12.03], [-6.498, 1.476, -12.022], [-4.436, -0.189, -11.82], [-12.78, -5.982, -11.851], [-8.779, 0.081, -11.865], [-10.851, -4.204, -12.081], [-13.085, 0.325, -11.846], [-2.128, 3.057, -9.863], [-6.493, 3.037, -9.83], [-4.301, 4.575, -9.818], [-10.846, 3.027, -9.736], [-13.029, -1.444, -9.818], [-4.334, -1.595, -9.615], [-8.665, -1.519, -9.737], [-10.87, -3.0, -9.762], [-2.136, 1.548, -7.634], [-4.316, 6.111, -7.615], [-6.481, 1.543, -7.605], [-4.308, 0.027, -7.548], [-10.863, 1.515, -7.566], [-13.05, 0.002, -7.594], [-10.861, -4.564, -7.604], [-8.668, 0.018, -7.583], [-13.008, -1.533, -5.42], [-8.672, -1.533, -5.42], [-4.336, -1.533, -5.42], [-4.336, 4.599, -5.42], [-6.504, -3.066, -5.42], [-6.504, 3.066, -5.42], [-2.168, 3.066, -5.42], [-10.84, -3.066, -5.42], [-10.84, 1.533, -3.252], [-6.504, 1.533, -3.252], [-2.168, 1.533, -3.252], [-10.84, -4.599, -3.252], [-4.336, 0.0, -3.252], [0.0, 0.0, -3.252], [-13.008, 0.0, -3.252], [-8.672, 0.0, -3.252], [-4.336, -1.533, -1.084], [-4.336, 4.599, -1.084], [-13.008, -1.533, -1.084], [-8.672, -1.533, -1.084], [-2.168, 3.066, -1.084], [-10.84, -3.066, -1.084], [-6.504, -3.066, -1.084], [-6.504, 3.066, -1.084], [-2.168, 1.533, 1.084], [-10.84, -4.599, 1.084], [-10.84, 1.533, 1.084], [-6.504, 1.533, 1.084], [-13.008, 0.0, 1.084], [-8.672, 0.0, 1.084], [-4.336, 0.0, 1.084], [0.0, 0.0, 1.084], [-13.008, -1.533, 3.252], [-8.672, -1.533, 3.252], [-4.336, -1.533, 3.252], [-4.336, 4.599, 3.252], [-6.504, -3.066, 3.252], [-6.504, 3.066, 3.252], [-2.168, 3.066, 3.252], [-10.84, -3.066, 3.252], [-10.84, 1.533, 5.42], [-6.504, 1.533, 5.42], [-2.168, 1.533, 5.42], [-10.84, -4.599, 5.42], [-4.336, 0.0, 5.42], [-4.336, 6.132, 5.42], [-13.008, 0.0, 5.42], [-8.672, 0.0, 5.42], [-4.336, 4.592, 7.577], [-13.005, -1.53, 7.614], [-4.337, -1.534, 7.576], [-10.846, -3.088, 7.613], [-8.69, -1.54, 7.58], [-6.51, 3.062, 7.593], [-2.159, 3.067, 7.592], [-10.853, 3.066, 7.593], [-4.335, 6.119, 9.742], [-12.996, -0.015, 9.811], [-4.328, 0.018, 9.725], [-10.84, -4.612, 9.81], [-6.528, 1.502, 9.74], [-8.715, -0.011, 9.744], [-2.147, 1.548, 9.777], [-10.861, 1.551, 9.768], [-4.393, 4.494, 11.847], [-12.961, -1.496, 12.049], [-4.366, -1.546, 11.846], [-10.811, -3.067, 11.996], [-8.688, -1.479, 11.94], [-6.578, 2.961, 11.952], [-2.141, 3.14, 11.927], [-10.876, 3.076, 11.942], [-12.732, 0.102, 14.21], [-12.992, -6.137, 13.869], [-4.33, -0.211, 14.153], [-8.795, 0.168, 14.062], [-10.775, -4.721, 14.15], [-6.533, 1.556, 14.222], [-2.212, 1.44, 13.989], [-10.787, 1.909, 14.276], [-7.976, 3.786, 15.945], [-9.018, -1.707, 16.095], [-5.272, 5.07, 16.373], [-11.885, -3.694, 16.748], [-11.867, -0.678, 16.764], [-1.987, 1.74, 16.924], [-4.941, 1.172, 18.004], [-10.798, 2.852, 18.51], [-14.615, -1.392, 18.74], [-7.872, -0.598, 18.716], [-4.653, 4.002, 19.151], [-14.901, 1.566, 19.481], [-7.952, 3.679, 19.613], [-10.499, -1.207, 20.401], [-13.32, -5.056, 20.748], [-13.652, -2.128, 21.525], [-3.862, 0.374, 20.701], [-10.672, 1.698, 21.293], [-6.655, 0.161, 22.038], [-13.438, 1.338, 22.466], [-3.38, 3.475, 22.927], [-16.605, 0.301, 23.551], [-6.864, 3.139, 22.503], [-9.297, -1.839, 23.111], [-9.382, 2.888, 24.272], [-11.956, -2.386, 24.734], [-1.88, -0.075, 25.138], [-2.082, 2.904, 25.639], [-5.452, -0.283, 24.823], [-12.054, 0.629, 25.176]]}, "structure_relaxed_in_r2scan": {"lattice_angstrom": [[-4.336, 6.132, 0.0], [-13.008, -6.132, 0.0], [2.228, 0.732, 43.593]], "species": ["Bi", "Bi", "Bi", "Bi", "Bi", "Bi", "Bi", "Bi", "Bi", "Bi", "Sb", "Bi", "Bi", "Sb", "Sb", "Sb", "Ga", "Ga", "Ga", "Sb", "Ga", "Ga", "Ga", "Sb", "Ga", "Sb", "Sb", "Sb", "Ga", "Sb", "Ga", "Sb", "Ga", "Sb", "Ga", "Sb", "Ga", "Sb", "Sb", "Sb", "Sb", "Ga", "Ga", "Ga", "Ga", "Sb", "Sb", "Sb", "Sb", "Ga", "Ga", "Ga", "Ga", "Sb", "Sb", "Sb", "Sb", "Ga", "Ga", "Ga", "Ga", "Sb", "Sb", "Sb", "Sb", "Ga", "Ga", "Ga", "Ga", "Sb", "Sb", "Sb", "Sb", "Ga", "Ga", "Ga", "Ga", "Sb", "Sb", "Sb", "Sb", "Ga", "Ga", "Ga", "Ga", "Sb", "Sb", "Sb", "Ga", "Sb", "Ga", "Ga", "Ga", "Ga", "Ga", "Ga", "Sb", "Sb", "Ga", "Sb", "Sb", "Sb", "Sb", "Sb", "Ga", "Sb", "Ga", "Ga", "Ga", "Ga", "Ga", "Ga", "Ga", "Sb", "Sb", "Sb", "Sb", "Bi", "Bi", "Bi", "Bi", "Bi", "Bi", "Bi", "Bi", "Bi", "Bi", "Bi", "Bi", "Bi", "Bi", "Bi", "Bi", "Bi", "Bi", "Bi", "Bi", "Bi", "Bi", "Bi", "Bi", "Bi", "Bi", "Bi", "Bi", "Bi", "Bi"], "cartesian_positions_angstrom": [[-16.945, -0.409, -17.054], [-10.262, -1.259, -17.126], [-2.546, -1.233, -15.795], [-12.814, -3.593, -16.198], [-10.183, 1.749, -16.612], [-13.128, 1.744, -15.766], [-2.613, 1.887, -14.776], [-6.599, -0.888, -15.543], [-5.848, 2.013, -14.907], [-3.074, 4.922, -14.244], [-13.158, -0.798, -14.273], [-8.975, 3.914, -13.71], [-9.216, -1.697, -14.18], [-2.187, 1.252, -11.919], [-10.853, 1.766, -12.04], [-6.504, 1.454, -11.976], [-4.432, -0.204, -11.814], [-12.779, -6.0, -11.83], [-8.811, 0.091, -11.833], [-10.878, -4.204, -12.097], [-13.099, 0.338, -11.842], [-2.119, 3.058, -9.854], [-6.5, 3.05, -9.808], [-4.302, 4.557, -9.803], [-10.847, 3.017, -9.723], [-13.031, -1.434, -9.82], [-4.35, -1.598, -9.605], [-8.679, -1.537, -9.731], [-10.89, -3.011, -9.76], [-2.136, 1.544, -7.637], [-4.317, 6.108, -7.613], [-6.488, 1.539, -7.605], [-4.309, 0.03, -7.545], [-10.871, 1.51, -7.562], [-13.059, -0.0, -7.589], [-10.866, -4.565, -7.602], [-8.671, 0.018, -7.581], [-13.008, -1.533, -5.42], [-8.672, -1.533, -5.42], [-4.336, -1.533, -5.42], [-4.336, 4.599, -5.42], [-6.504, -3.066, -5.42], [-6.504, 3.066, -5.42], [-2.168, 3.066, -5.42], [-10.84, -3.066, -5.42], [-10.84, 1.533, -3.252], [-6.504, 1.533, -3.252], [-2.168, 1.533, -3.252], [-10.84, -4.599, -3.252], [-4.336, 0.0, -3.252], [0.0, 0.0, -3.252], [-13.008, 0.0, -3.252], [-8.672, 0.0, -3.252], [-4.336, -1.533, -1.084], [-4.336, 4.599, -1.084], [-13.008, -1.533, -1.084], [-8.672, -1.533, -1.084], [-2.168, 3.066, -1.084], [-10.84, -3.066, -1.084], [-6.504, -3.066, -1.084], [-6.504, 3.066, -1.084], [-2.168, 1.533, 1.084], [-10.84, -4.599, 1.084], [-10.84, 1.533, 1.084], [-6.504, 1.533, 1.084], [-13.008, 0.0, 1.084], [-8.672, 0.0, 1.084], [-4.336, 0.0, 1.084], [0.0, 0.0, 1.084], [-13.008, -1.533, 3.252], [-8.672, -1.533, 3.252], [-4.336, -1.533, 3.252], [-4.336, 4.599, 3.252], [-6.504, -3.066, 3.252], [-6.504, 3.066, 3.252], [-2.168, 3.066, 3.252], [-10.84, -3.066, 3.252], [-10.84, 1.533, 5.42], [-6.504, 1.533, 5.42], [-2.168, 1.533, 5.42], [-10.84, -4.599, 5.42], [-4.336, 0.0, 5.42], [-4.336, 6.132, 5.42], [-13.008, 0.0, 5.42], [-8.672, 0.0, 5.42], [-4.335, 4.596, 7.581], [-13.002, -1.526, 7.615], [-4.338, -1.526, 7.58], [-10.84, -3.086, 7.611], [-8.685, -1.537, 7.577], [-6.51, 3.062, 7.59], [-2.153, 3.071, 7.592], [-10.85, 3.066, 7.586], [-4.32, 6.132, 9.741], [-12.988, -0.017, 9.814], [-4.318, 0.035, 9.724], [-10.826, -4.606, 9.817], [-6.53, 1.508, 9.74], [-8.714, -0.013, 9.74], [-2.139, 1.557, 9.783], [-10.855, 1.551, 9.755], [-4.376, 4.511, 11.843], [-12.943, -1.488, 12.06], [-4.371, -1.528, 11.838], [-10.803, -3.07, 12.004], [-8.68, -1.477, 11.939], [-6.57, 2.989, 11.934], [-2.124, 3.15, 11.928], [-10.869, 3.078, 11.917], [-12.702, 0.079, 14.25], [-12.966, -6.113, 13.877], [-4.326, -0.23, 14.167], [-8.798, 0.167, 14.052], [-10.736, -4.707, 14.19], [-6.549, 1.555, 14.174], [-2.217, 1.432, 14.0], [-10.773, 1.918, 14.255], [-8.025, 3.707, 15.948], [-8.975, -1.691, 16.086], [-5.314, 5.04, 16.382], [-11.97, -3.769, 16.779], [-11.849, -0.762, 16.784], [-2.034, 1.688, 16.945], [-4.974, 1.097, 18.054], [-10.919, 2.877, 18.505], [-14.661, -1.344, 18.675], [-7.874, -0.515, 18.688], [-4.691, 3.97, 19.148], [-14.823, 1.612, 19.406], [-7.95, 3.583, 19.642], [-10.554, -1.176, 20.389], [-13.284, -5.02, 20.669], [-13.648, -2.09, 21.416], [-3.84, 0.267, 20.703], [-10.665, 1.722, 21.305], [-6.664, 0.051, 22.036], [-13.429, 1.36, 22.538], [-3.377, 3.465, 22.875], [-16.636, 0.296, 23.482], [-6.843, 3.058, 22.496], [-9.335, -1.797, 23.084], [-9.345, 2.948, 24.311], [-12.022, -2.349, 24.772], [-1.865, -0.105, 25.162], [-2.065, 2.93, 25.557], [-5.384, -0.188, 24.795], [-11.983, 0.676, 25.168]]}}, {"contact_face": "(11-23)", "contact_strains_percent": [2.9, -7.0], "area_angstrom2": 106.4, "formula": "Bi43Ga56Sb56", "electron_barrier_eV": 0.5, "hole_barrier_eV": 0.04, "interface_energy_J_per_m2": 0.61, "k_mesh": [4, 2, 1], "largest_force_eV_per_angstrom": 0.072, "relaxation_settled": true, "thickest_mixed_layer_angstrom": 0.0, "contact_atoms": 43, "contact_atoms_over_3.6_angstrom_from_the_semiconductors": 31, "structure_from_the_learned_potential": {"lattice_angstrom": [[4.336, 6.132, 0.0], [-13.008, 6.132, 0.0], [-6.978, 0.387, 46.187]], "species": ["Bi", "Bi", "Bi", "Bi", "Bi", "Bi", "Bi", "Bi", "Bi", "Bi", "Bi", "Bi", "Ga", "Sb", "Sb", "Ga", "Sb", "Sb", "Ga", "Ga", "Sb", "Ga", "Ga", "Ga", "Sb", "Sb", "Ga", "Sb", "Ga", "Sb", "Sb", "Sb", "Ga", "Ga", "Sb", "Ga", "Sb", "Ga", "Ga", "Ga", "Ga", "Sb", "Sb", "Sb", "Sb", "Sb", "Sb", "Sb", "Ga", "Ga", "Ga", "Ga", "Sb", "Sb", "Sb", "Sb", "Ga", "Ga", "Ga", "Ga", "Sb", "Sb", "Sb", "Sb", "Ga", "Ga", "Ga", "Ga", "Sb", "Sb", "Sb", "Sb", "Ga", "Ga", "Ga", "Ga", "Sb", "Sb", "Sb", "Sb", "Ga", "Ga", "Ga", "Ga", "Sb", "Sb", "Sb", "Sb", "Ga", "Ga", "Ga", "Ga", "Ga", "Sb", "Sb", "Ga", "Sb", "Ga", "Ga", "Sb", "Ga", "Sb", "Sb", "Ga", "Ga", "Sb", "Sb", "Ga", "Ga", "Sb", "Ga", "Sb", "Sb", "Ga", "Ga", "Sb", "Sb", "Ga", "Sb", "Ga", "Ga", "Sb", "Sb", "Ga", "Bi", "Bi", "Bi", "Bi", "Bi", "Bi", "Bi", "Bi", "Bi", "Bi", "Bi", "Bi", "Bi", "Bi", "Bi", "Bi", "Bi", "Bi", "Bi", "Bi", "Bi", "Bi", "Bi", "Bi", "Bi", "Bi", "Bi", "Bi", "Bi", "Bi", "Bi"], "cartesian_positions_angstrom": [[-2.346, 2.116, -21.304], [0.446, 1.642, -19.748], [-1.505, 8.506, -18.958], [-7.988, 4.877, -18.057], [-6.511, 9.964, -17.641], [-3.21, 3.563, -17.991], [1.975, 4.953, -17.767], [-4.375, 5.991, -16.55], [-10.856, 8.097, -16.589], [-1.582, 7.13, -16.172], [-8.012, 6.969, -15.838], [-0.903, 0.931, -15.931], [-6.6, 9.346, -14.457], [-0.054, 4.757, -14.246], [-8.597, 4.617, -14.11], [-2.144, 9.066, -14.227], [-8.774, 10.968, -14.094], [-4.246, 4.383, -14.06], [2.091, 3.235, -14.099], [-1.948, 2.923, -14.029], [-6.482, 7.756, -12.107], [-4.341, 6.124, -11.998], [-0.039, 6.071, -11.956], [-8.62, 6.158, -11.92], [-10.804, 7.708, -11.983], [-2.178, 7.662, -11.945], [4.362, 6.191, -11.831], [-2.194, 1.494, -11.824], [-6.471, 9.174, -9.829], [-4.359, 4.625, -9.779], [-8.662, 4.62, -9.757], [-0.001, 4.59, -9.753], [-10.826, 9.199, -9.784], [-2.174, 9.197, -9.775], [-8.639, 10.715, -9.739], [-2.19, 3.089, -9.723], [-6.496, 7.678, -7.615], [-8.665, 6.141, -7.584], [-4.341, 6.133, -7.595], [-0.001, 6.128, -7.593], [-8.66, 12.265, -7.586], [-10.834, 7.674, -7.597], [-2.169, 7.667, -7.595], [-2.169, 1.529, -7.575], [-8.672, 4.599, -5.42], [-4.336, 4.599, -5.42], [-8.672, 10.731, -5.42], [0.0, 4.599, -5.42], [-6.504, 9.198, -5.42], [-6.504, 3.066, -5.42], [-10.84, 9.198, -5.42], [-2.168, 3.066, -5.42], [-6.504, 7.665, -3.252], [-2.168, 7.665, -3.252], [-10.84, 7.665, -3.252], [-2.168, 1.533, -3.252], [-8.672, 6.132, -3.252], [-4.336, 6.132, -3.252], [0.0, 0.0, -3.252], [0.0, 6.132, -3.252], [-8.672, 4.599, -1.084], [-4.336, 4.599, -1.084], [-8.672, 10.731, -1.084], [0.0, 4.599, -1.084], [-6.504, 9.198, -1.084], [-6.504, 3.066, -1.084], [-10.84, 9.198, -1.084], [-2.168, 3.066, -1.084], [-6.504, 7.665, 1.084], [-2.168, 7.665, 1.084], [-10.84, 7.665, 1.084], [-2.168, 1.533, 1.084], [-8.672, 6.132, 1.084], [-4.336, 6.132, 1.084], [-13.008, 6.132, 1.084], [0.0, 6.132, 1.084], [-8.672, 4.599, 3.252], [-4.336, 4.599, 3.252], [-8.672, 10.731, 3.252], [0.0, 4.599, 3.252], [-6.504, 9.198, 3.252], [-6.504, 3.066, 3.252], [2.168, 3.066, 3.252], [-2.168, 3.066, 3.252], [-6.504, 7.665, 5.42], [-2.168, 7.665, 5.42], [-10.84, 7.665, 5.42], [-2.168, 1.533, 5.42], [-8.672, 6.132, 5.42], [-4.336, 6.132, 5.42], [-13.008, 6.132, 5.42], [0.0, 6.132, 5.42], [-2.179, 9.215, 7.566], [-4.338, 4.599, 7.585], [-8.688, 4.605, 7.601], [-2.166, 3.066, 7.592], [0.002, 4.603, 7.594], [-6.506, 9.174, 7.624], [-10.845, 9.188, 7.604], [-8.671, 10.716, 7.574], [-4.348, 6.146, 9.744], [-2.177, 7.675, 9.711], [-2.148, 1.527, 9.758], [-8.698, 6.115, 9.798], [0.002, 6.15, 9.759], [-6.525, 7.653, 9.822], [-10.856, 7.672, 9.789], [-8.659, 12.235, 9.743], [-6.542, 3.138, 11.814], [-4.33, 4.597, 11.902], [-2.156, 3.059, 11.929], [-8.737, 4.595, 11.978], [-0.013, 4.647, 11.949], [-10.859, 9.248, 11.951], [-6.502, 9.053, 12.108], [-8.648, 10.688, 11.892], [-2.194, 7.678, 13.911], [-4.368, 6.12, 14.1], [-2.134, 1.633, 14.166], [0.048, 6.253, 14.082], [-8.666, 6.098, 14.204], [-6.509, 7.69, 14.439], [-10.864, 7.638, 14.079], [0.005, -0.068, 14.062], [-3.126, 3.999, 15.95], [-6.402, 3.34, 16.184], [-5.065, 10.531, 16.32], [-0.183, 4.964, 16.485], [-8.378, 10.52, 16.204], [1.882, 2.596, 16.832], [-9.045, 6.779, 18.292], [-6.398, 7.861, 19.798], [-0.692, 0.734, 17.612], [-2.712, 7.204, 18.074], [-2.916, 3.328, 18.978], [-4.237, 0.552, 19.144], [-8.061, 3.5, 19.687], [-13.352, 4.967, 19.941], [1.114, 2.556, 21.106], [-7.332, 8.701, 22.603], [-10.486, 5.964, 20.869], [-1.488, 1.016, 21.723], [-5.274, 4.957, 20.328], [-4.021, 5.157, 23.162], [-7.712, 5.787, 22.886], [1.002, 3.678, 23.956], [-9.428, 11.449, 24.082], [-1.006, 5.45, 22.291], [-3.278, 8.163, 22.391], [-4.858, 1.966, 23.869], [-10.046, 5.404, 25.493], [-2.129, 1.165, 25.913], [0.657, 2.066, 26.734], [-2.68, 5.17, 26.453], [-7.12, 6.278, 26.03]]}, "structure_relaxed_in_r2scan": {"lattice_angstrom": [[4.336, 6.132, 0.0], [-13.008, 6.132, 0.0], [-7.002, 0.431, 46.146]], "species": ["Bi", "Bi", "Bi", "Bi", "Bi", "Bi", "Bi", "Bi", "Bi", "Bi", "Bi", "Bi", "Ga", "Sb", "Sb", "Ga", "Sb", "Sb", "Ga", "Ga", "Sb", "Ga", "Ga", "Ga", "Sb", "Sb", "Ga", "Sb", "Ga", "Sb", "Sb", "Sb", "Ga", "Ga", "Sb", "Ga", "Sb", "Ga", "Ga", "Ga", "Ga", "Sb", "Sb", "Sb", "Sb", "Sb", "Sb", "Sb", "Ga", "Ga", "Ga", "Ga", "Sb", "Sb", "Sb", "Sb", "Ga", "Ga", "Ga", "Ga", "Sb", "Sb", "Sb", "Sb", "Ga", "Ga", "Ga", "Ga", "Sb", "Sb", "Sb", "Sb", "Ga", "Ga", "Ga", "Ga", "Sb", "Sb", "Sb", "Sb", "Ga", "Ga", "Ga", "Ga", "Sb", "Sb", "Sb", "Sb", "Ga", "Ga", "Ga", "Ga", "Ga", "Sb", "Sb", "Ga", "Sb", "Ga", "Ga", "Sb", "Ga", "Sb", "Sb", "Ga", "Ga", "Sb", "Sb", "Ga", "Ga", "Sb", "Ga", "Sb", "Sb", "Ga", "Ga", "Sb", "Sb", "Ga", "Sb", "Ga", "Ga", "Sb", "Sb", "Ga", "Bi", "Bi", "Bi", "Bi", "Bi", "Bi", "Bi", "Bi", "Bi", "Bi", "Bi", "Bi", "Bi", "Bi", "Bi", "Bi", "Bi", "Bi", "Bi", "Bi", "Bi", "Bi", "Bi", "Bi", "Bi", "Bi", "Bi", "Bi", "Bi", "Bi", "Bi"], "cartesian_positions_angstrom": [[-2.42, 2.106, -21.335], [0.377, 1.674, -19.833], [-1.57, 8.545, -19.038], [-7.939, 4.891, -18.008], [-6.496, 10.003, -17.627], [-3.301, 3.62, -17.995], [2.004, 4.863, -17.715], [-4.432, 6.025, -16.479], [-10.834, 8.042, -16.585], [-1.621, 7.184, -16.257], [-7.938, 7.048, -15.832], [-0.854, 0.853, -15.918], [-6.576, 9.391, -14.343], [-0.034, 4.758, -14.3], [-8.585, 4.651, -14.114], [-2.155, 9.066, -14.259], [-8.796, 10.925, -14.036], [-4.24, 4.37, -14.049], [2.077, 3.18, -14.099], [-1.924, 2.908, -14.015], [-6.475, 7.747, -12.08], [-4.328, 6.112, -11.989], [-0.055, 6.05, -11.979], [-8.634, 6.162, -11.911], [-10.813, 7.702, -11.957], [-2.176, 7.663, -11.967], [4.362, 6.181, -11.794], [-2.207, 1.473, -11.819], [-6.465, 9.185, -9.81], [-4.36, 4.62, -9.773], [-8.651, 4.621, -9.753], [-0.011, 4.589, -9.766], [-10.833, 9.203, -9.77], [-2.172, 9.185, -9.783], [-8.639, 10.709, -9.715], [-2.195, 3.082, -9.725], [-6.493, 7.675, -7.607], [-8.667, 6.14, -7.58], [-4.339, 6.13, -7.59], [-0.007, 6.121, -7.597], [-8.664, 12.269, -7.574], [-10.834, 7.676, -7.594], [-2.168, 7.668, -7.598], [-2.175, 1.53, -7.577], [-8.672, 4.599, -5.42], [-4.336, 4.599, -5.42], [-8.672, 10.731, -5.42], [0.0, 4.599, -5.42], [-6.504, 9.198, -5.42], [-6.504, 3.066, -5.42], [-10.84, 9.198, -5.42], [-2.168, 3.066, -5.42], [-6.504, 7.665, -3.252], [-2.168, 7.665, -3.252], [-10.84, 7.665, -3.252], [-2.168, 1.533, -3.252], [-8.672, 6.132, -3.252], [-4.336, 6.132, -3.252], [0.0, 0.0, -3.252], [0.0, 6.132, -3.252], [-8.672, 4.599, -1.084], [-4.336, 4.599, -1.084], [-8.672, 10.731, -1.084], [0.0, 4.599, -1.084], [-6.504, 9.198, -1.084], [-6.504, 3.066, -1.084], [-10.84, 9.198, -1.084], [-2.168, 3.066, -1.084], [-6.504, 7.665, 1.084], [-2.168, 7.665, 1.084], [-10.84, 7.665, 1.084], [-2.168, 1.533, 1.084], [-8.672, 6.132, 1.084], [-4.336, 6.132, 1.084], [-13.008, 6.132, 1.084], [0.0, 6.132, 1.084], [-8.672, 4.599, 3.252], [-4.336, 4.599, 3.252], [-8.672, 10.731, 3.252], [0.0, 4.599, 3.252], [-6.504, 9.198, 3.252], [-6.504, 3.066, 3.252], [2.168, 3.066, 3.252], [-2.168, 3.066, 3.252], [-6.504, 7.665, 5.42], [-2.168, 7.665, 5.42], [-10.84, 7.665, 5.42], [-2.168, 1.533, 5.42], [-8.672, 6.132, 5.42], [-4.336, 6.132, 5.42], [-13.008, 6.132, 5.42], [0.0, 6.132, 5.42], [-2.181, 9.214, 7.562], [-4.335, 4.597, 7.584], [-8.688, 4.608, 7.606], [-2.162, 3.062, 7.591], [0.003, 4.609, 7.596], [-6.507, 9.173, 7.62], [-10.844, 9.192, 7.593], [-8.668, 10.719, 7.569], [-4.347, 6.15, 9.736], [-2.176, 7.679, 9.709], [-2.144, 1.53, 9.761], [-8.696, 6.112, 9.806], [0.003, 6.155, 9.758], [-6.525, 7.657, 9.825], [-10.848, 7.672, 9.772], [-8.654, 12.24, 9.727], [-6.555, 3.136, 11.813], [-4.337, 4.59, 11.891], [-2.154, 3.067, 11.922], [-8.74, 4.605, 12.01], [-0.004, 4.639, 11.934], [-10.845, 9.253, 11.912], [-6.494, 9.04, 12.12], [-8.636, 10.691, 11.87], [-2.172, 7.646, 13.897], [-4.386, 6.15, 14.044], [-2.111, 1.642, 14.15], [0.084, 6.246, 14.056], [-8.667, 6.104, 14.253], [-6.513, 7.707, 14.494], [-10.847, 7.657, 14.038], [0.05, -0.075, 14.045], [-3.225, 3.938, 15.921], [-6.425, 3.341, 16.153], [-5.115, 10.612, 16.431], [-0.236, 4.945, 16.457], [-8.342, 10.548, 16.187], [1.839, 2.678, 16.754], [-9.169, 6.824, 18.505], [-6.348, 7.751, 19.469], [-0.596, 0.814, 17.633], [-2.731, 7.29, 18.15], [-2.818, 3.153, 18.875], [-4.257, 0.448, 19.138], [-7.852, 3.705, 19.721], [-13.245, 5.052, 19.971], [1.124, 2.506, 21.258], [-7.322, 8.54, 22.222], [-10.475, 5.902, 21.131], [-1.516, 1.025, 21.785], [-5.099, 4.945, 20.212], [-4.164, 5.105, 23.226], [-7.443, 5.647, 23.028], [0.959, 3.792, 24.0], [-9.402, 11.475, 24.111], [-1.115, 5.394, 22.254], [-3.415, 8.083, 22.31], [-4.972, 1.953, 23.709], [-10.051, 5.465, 25.5], [-2.154, 1.195, 25.906], [0.626, 2.106, 26.711], [-2.687, 5.22, 26.407], [-7.141, 6.363, 26.074]]}}], "notes_on_the_results": {"notes": ["in cell 3 the thin contact has sheared, changed its structure or lost its order, as most atoms in its middle have left its crystal's sites, and the interface energy includes what that gained", "the calculated gap is 0.2 to 0.4 eV narrower than the measured one"]}, "run_times": ["structure search with the learned potential PET-MAD, 3 runs (146 to 155 atoms): 688 to 848 s each on 16 vCPUs (AMD EPYC).", "r²SCAN relaxation in our DFT code, 3 runs (146 to 155 atoms): 141 to 165 s each on 60 vCPUs (AMD EPYC, Intel Xeon).", "r²SCAN single point in our DFT code (146 atoms): 515 s on 60 vCPUs (Intel Xeon).", "r²SCAN single point in our DFT code, 2 runs (147 to 155 atoms): 104 to 117 s each on 60 vCPUs (Intel Xeon)."]}